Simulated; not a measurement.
{"material": "ZrNi₃ on Si(111)", "family": "metallic compounds on silicon and germanium", "design": {"semiconductor": "Si", "face": "(111)", "contact": "ZrNi3"}, "name": "ZrNi₃ on Si(111)", "semiconductor": "Si", "semiconductor_face": "(111)", "contact": "ZrNi3", "contact_structure": "relaxed from COD 1523228", "contact_space_group": "P6_3/mmc", "spin": "none, so any magnetic order is left out", "terminating_element": null, "segregated_element": null, "method": "Periodic cells of alternating semiconductor and contact, each with two interfaces and its own orientation of the contact, which takes the strain. The learned potential PET-MAD chose each cell's endings and arrangement. Our DFT code then relaxed all but the semiconductor's middle in r²SCAN (PAW, 480 eV). A barrier joins r²SCAN's Fermi level to the bulk's HSE06 band edges through the electrostatic potential in that middle, with spin–orbit coupling in the valence edge. It and the interface energy are means of the cell's two interfaces. The interface energy is against the bulk semiconductor and the strained contact, whose strain energy is the learned potential's, at the chemical potentials given, which are in the middle of any range that is left free, and against the pure element for any added atoms. That with no reservoir has each cell at the potentials that favour it least, of those that the two crystals allow. A relaxation has settled once its forces are under 0.12 eV/Å and the next step promises under 0.03 eV, or once they are under 0.35 eV/Å and two steps have gained under 0.03 eV.", "check_against_measurements": {"summary": "This method failed its comparison with measurements on such contacts. Against published barriers of 12 compound contacts on Si and Ge, half of them sputtered nitrides and most with one reading, it was 0.30 eV off (root mean square). The difference between two contacts was 0.36 eV off, which is worse than the 0.26 eV of predicting none, and had the right sign in only 7 of 18 pairs that differ by 0.2 eV or more. Three of the nitrides, including the worst miss, had an amorphous layer at the interface, which the calculation lacks, but it fails without them too. SiGe and interface energies are unchecked. So these values are this method's, and aren't known to be a real contact's.", "properties": {}}, "notes": ["every interface is clean and at 0 K; the search lets the outer 3 to 4 Å of each crystal mix, which for a reactive metal can take up most or all of the contact, as that may be only 11 Å thick", "the search is short and can miss the lowest arrangement, and the barriers have no image lowering or band bending", "the k-mesh is shifted to leave out the zone's centre, so states at a band's very edge aren't sampled; a negative barrier means that the Fermi level lies in the band, and its size is rough", "VASP supplied the band edges' small steps from the k-mesh to the true extrema, and the spin–orbit shift"], "caution": "Some of these results are doubtful; see the notes after them.", "electron_barrier_eV": 0.45, "hole_barrier_eV": 0.67, "hse06_band_gap_eV": 1.12, "interface_energy_J_per_m2": -0.18, "interface_energy_with_no_reservoir_J_per_m2": 0.01, "values_are": "means over the cells", "cells_without_a_result": 0, "barrier_standard_error_eV": 0.07, "barrier_standard_error_is": "from the 0.14 eV by which such a contact's cells usually scatter", "chemical_potentials_against_the_elements_eV": {"Si": 0.0, "Zr": -0.89, "Ni": -0.3}, "cells": [{"contact_face": "(10-11)", "contact_strains_percent": [6.6, -2.6], "area_angstrom2": 102.5, "formula": "Ni86Si128Zr26", "electron_barrier_eV": 0.47, "hole_barrier_eV": 0.65, "interface_energy_J_per_m2": -0.51, "rough_electron_barriers_at_the_semiconductors_upper_and_lower_faces_from_the_field_in_its_middle_eV": [0.55, 0.39], "depth_of_the_deepest_atom_whose_bonding_differs_from_the_bulks_angstrom": 4.0, "k_mesh": [4, 4, 1], "largest_force_eV_per_angstrom": 0.086, "relaxation_settled": true, "thickest_mixed_layer_angstrom": 3.4, "contact_atoms": 112, "contact_atoms_over_3.6_angstrom_from_the_semiconductors": 47, "structure_from_the_learned_potential": {"lattice_angstrom": [[-1.923, 9.993, 0.0], [-9.616, -3.331, 0.0], [-2.219, 2.662, 37.702]], "species": ["Ni", "Ni", "Ni", "Ni", "Ni", "Ni", "Zr", "Zr", "Zr", "Ni", "Ni", "Ni", "Ni", "Ni", "Zr", "Zr", "Ni", "Zr", "Si", "Si", "Si", "Ni", "Ni", "Si", "Ni", "Si", "Ni", "Si", "Ni", "Ni", "Si", "Ni", "Ni", "Ni", "Si", "Ni", "Si", "Ni", "Si", "Si", "Si", "Si", "Si", "Si", "Si", "Ni", "Zr", "Ni", "Si", "Si", "Si", "Si", "Si", "Si", "Si", "Si", "Si", "Si", "Si", "Si", "Si", "Si", "Si", "Si", "Si", "Si", "Si", "Si", "Si", "Si", "Si", "Si", "Si", "Si", "Si", "Si", "Si", "Si", "Si", "Si", "Si", "Si", "Si", "Si", "Si", "Si", "Si", "Si", "Si", "Si", "Si", "Si", "Si", "Si", "Si", "Si", "Si", "Si", "Si", "Si", "Si", "Si", "Si", "Si", "Si", "Si", "Si", "Si", "Si", "Si", "Si", "Si", "Si", "Si", "Si", "Si", "Si", "Si", "Si", "Si", "Si", "Si", "Si", "Si", "Si", "Si", "Si", "Si", "Si", "Si", "Si", "Si", "Si", "Si", "Si", "Si", "Si", "Si", "Si", "Si", "Si", "Si", "Si", "Si", "Ni", "Si", "Si", "Zr", "Si", "Si", "Si", "Si", "Si", "Si", "Ni", "Ni", "Si", "Ni", "Ni", "Ni", "Ni", "Si", "Si", "Si", "Ni", "Si", "Ni", "Ni", "Ni", "Ni", "Ni", "Ni", "Si", "Si", "Si", "Ni", "Zr", "Zr", "Zr", "Ni", "Ni", "Ni", "Ni", "Zr", "Zr", "Zr", "Ni", "Ni", "Ni", "Ni", "Ni", "Ni", "Ni", "Ni", "Ni", "Ni", "Ni", "Ni", "Zr", "Zr", "Zr", "Ni", "Ni", "Ni", "Ni", "Ni", "Ni", "Zr", "Zr", "Zr", "Ni", "Ni", "Ni", "Ni", "Ni", "Ni", "Ni", "Ni", "Ni", "Ni", "Ni", "Ni", "Zr", "Zr", "Zr", "Ni", "Ni", "Ni", "Ni", "Ni", "Ni", "Zr", "Zr", "Zr", "Ni", "Ni", "Ni", "Ni", "Ni", "Ni"], "cartesian_positions_angstrom": [[-3.908, 2.141, -15.376], [-9.493, 5.526, -15.398], [-1.236, 6.599, -15.363], [-8.182, 7.597, -15.207], [-4.879, -0.024, -15.184], [-2.449, 4.525, -15.191], [-1.372, 2.107, -14.868], [-5.571, 7.687, -14.501], [-8.281, 3.304, -14.496], [-6.89, 5.509, -14.349], [-9.413, 0.795, -14.299], [-2.25, -0.2, -14.133], [-8.459, -2.5, -14.08], [-6.001, 1.926, -14.007], [-4.745, 4.05, -13.694], [-6.967, -0.329, -13.656], [-3.308, 6.223, -13.545], [-1.887, 8.553, -13.475], [-10.683, 2.449, -13.267], [-3.68, 1.505, -13.236], [-8.851, 5.918, -13.198], [-1.82, 3.681, -12.795], [-4.261, -0.573, -12.63], [-9.44, -0.945, -12.652], [-7.283, 7.262, -12.382], [-5.161, 6.254, -12.125], [-9.258, 3.884, -12.102], [-7.375, 2.466, -11.96], [-6.922, 4.828, -11.849], [-1.725, 1.252, -11.925], [-4.053, 8.948, -11.835], [-5.445, 1.374, -11.691], [-9.371, 1.305, -11.638], [-7.748, -2.274, -11.684], [-3.075, 5.009, -11.458], [-3.52, 2.825, -11.216], [-5.908, -0.829, -11.072], [-3.221, 7.09, -10.776], [-5.611, 3.443, -10.618], [-3.629, 0.55, -10.587], [-9.654, -2.546, -10.537], [-8.352, 6.132, -10.551], [-1.291, 3.144, -10.548], [-10.605, 3.096, -10.494], [-8.189, -0.261, -10.493], [-10.542, 5.447, -10.522], [-5.875, 7.752, -10.057], [-8.279, 3.894, -9.889], [-3.748, 6.682, -8.497], [-11.455, 6.654, -8.303], [-9.711, 3.263, -8.231], [-5.751, 3.376, -8.269], [-3.801, 0.057, -8.249], [-1.886, 3.298, -8.257], [-7.731, 6.664, -8.239], [-7.71, 0.013, -8.211], [-3.808, 4.494, -7.511], [-7.702, 4.433, -7.513], [-1.948, 7.79, -7.46], [-5.763, 1.142, -7.498], [-1.85, 1.087, -7.455], [-7.681, -2.19, -7.43], [-5.7, 7.77, -7.437], [-9.623, 1.082, -7.41], [-7.693, -2.221, -5.104], [-9.616, 1.11, -5.104], [-5.77, 7.773, -5.104], [-5.77, 1.11, -5.104], [-7.693, 4.442, -5.104], [-1.923, 7.773, -5.104], [-1.923, 1.11, -5.104], [-3.846, 4.442, -5.104], [-5.77, -1.11, -4.318], [-7.693, 2.221, -4.318], [-3.846, 8.883, -4.318], [-3.846, 2.221, -4.318], [-5.77, 5.552, -4.318], [-9.616, 5.552, -4.318], [-9.616, -1.11, -4.318], [-1.923, 5.552, -4.318], [-5.77, -1.11, -1.963], [-7.693, 2.221, -1.963], [-3.846, 8.883, -1.963], [-3.846, 2.221, -1.963], [-5.77, 5.552, -1.963], [-9.616, 5.552, -1.963], [-9.616, -1.11, -1.963], [-1.923, 5.552, -1.963], [-3.846, 0.0, -1.178], [-5.77, 3.331, -1.178], [-1.923, 9.993, -1.178], [-1.923, 3.331, -1.178], [-3.846, 6.662, -1.178], [-7.693, 6.662, -1.178], [-7.693, 0.0, -1.178], [-9.616, 3.331, -1.178], [-3.846, 0.0, 1.178], [-5.77, 3.331, 1.178], [-1.923, 9.993, 1.178], [-1.923, 3.331, 1.178], [-3.846, 6.662, 1.178], [-7.693, 6.662, 1.178], [-7.693, 0.0, 1.178], [-9.616, 3.331, 1.178], [-1.923, 1.11, 1.963], [-3.846, 4.442, 1.963], [-7.693, -2.221, 1.963], [-9.616, 1.11, 1.963], [-1.923, 7.773, 1.963], [-5.77, 7.773, 1.963], [-5.77, 1.11, 1.963], [-7.693, 4.442, 1.963], [-1.923, 1.11, 4.318], [-3.846, 4.442, 4.318], [-7.693, -2.221, 4.318], [-9.616, 1.11, 4.318], [-1.923, 7.773, 4.318], [-5.77, 7.773, 4.318], [-5.77, 1.11, 4.318], [-7.693, 4.442, 4.318], [-9.616, -1.11, 5.104], [-1.923, 5.552, 5.104], [-5.77, -1.11, 5.104], [-7.693, 2.221, 5.104], [-9.616, 5.552, 5.104], [-3.846, 8.883, 5.104], [-3.846, 2.221, 5.104], [-5.77, 5.552, 5.104], [-3.872, 8.899, 7.405], [-5.767, -1.14, 7.446], [-7.694, 2.241, 7.456], [-5.737, 5.569, 7.474], [-9.58, 5.568, 7.472], [-9.644, -1.007, 7.49], [-1.921, 5.576, 7.47], [-3.827, 2.215, 7.514], [-9.632, -3.284, 8.094], [-5.757, 3.335, 8.223], [-7.659, 0.016, 8.237], [-3.856, -0.038, 8.257], [-3.824, 6.724, 8.298], [-9.616, 3.342, 8.278], [-7.66, 6.659, 8.309], [-1.974, 3.408, 8.41], [-2.418, 6.884, 10.282], [-1.947, 9.193, 10.246], [-3.889, -0.814, 10.486], [-0.608, 2.027, 10.581], [-5.866, 3.286, 10.561], [-7.754, 0.017, 10.58], [-4.662, 6.944, 10.615], [-2.001, 4.638, 10.709], [-9.686, 3.128, 10.647], [-7.334, 6.86, 10.674], [-3.827, 8.882, 11.442], [-9.678, 5.556, 11.438], [-7.751, 4.428, 11.516], [-5.841, -1.072, 11.531], [-9.568, 0.99, 11.675], [-7.568, 2.197, 11.66], [-5.785, 5.418, 11.789], [-5.523, 1.364, 12.114], [-4.223, 3.82, 12.166], [-7.64, -2.288, 12.308], [-0.091, 0.16, 12.37], [-1.836, 7.749, 12.399], [-3.342, 5.956, 12.44], [-2.067, 3.367, 12.568], [-3.86, -0.109, 12.663], [-7.447, 0.029, 12.819], [-9.294, 3.645, 13.035], [-7.916, 6.062, 13.072], [-2.03, 1.083, 13.131], [-6.768, 7.955, 13.405], [-10.574, 1.808, 13.495], [-4.029, 2.189, 13.735], [-6.62, 3.662, 14.105], [-4.053, 8.239, 14.074], [-9.42, -0.823, 14.098], [-5.631, 6.14, 14.232], [-8.345, 1.674, 14.268], [-6.895, -1.918, 14.51], [-1.885, 6.863, 14.561], [-10.206, 5.837, 14.574], [-5.737, 0.417, 14.761], [-3.411, 4.63, 14.789], [-3.079, 0.32, 15.279], [-1.996, 2.416, 15.329], [-7.683, 5.914, 15.571], [-9.072, 3.564, 15.589], [-6.448, 8.061, 15.638], [-10.357, 1.411, 15.69], [-2.764, 8.964, 16.176], [-8.023, 0.12, 16.201], [-5.518, 4.662, 16.268], [-4.233, 6.712, 16.226], [-9.243, -2.27, 16.194], [-6.894, 2.242, 16.271], [-1.632, 6.74, 17.207], [-6.751, -2.132, 17.182], [-4.215, 2.304, 17.03], [-3.094, 4.605, 17.369], [-10.06, 5.688, 17.27], [-5.638, 0.192, 17.35], [-8.874, 2.004, 17.656], [-6.292, 6.521, 17.64], [-1.759, 0.896, 17.419], [-10.208, -0.211, 17.678], [-7.694, 4.316, 17.717], [-5.056, 8.802, 17.675], [-7.661, -0.06, 18.676], [-5.145, 4.359, 18.662], [-2.503, 8.804, 18.655], [-8.974, -2.42, 18.659], [-6.428, 2.057, 18.691], [-3.909, 6.527, 18.656], [-9.81, 4.12, 19.31], [-5.285, -1.434, 19.285], [-2.732, 2.935, 19.187], [-1.425, 5.1, 19.246], [-8.591, 6.254, 19.285], [-4.085, 0.71, 19.247], [-8.527, 1.854, 20.334], [-5.999, 6.332, 20.272], [-1.545, 0.767, 20.152], [-9.966, -0.279, 20.366], [-7.455, 4.166, 20.394], [-4.866, 8.618, 20.39], [-6.071, 0.434, 20.608], [-3.483, 4.828, 20.369], [-10.648, 6.022, 20.616], [-7.547, -1.663, 20.759], [-4.978, 2.724, 20.756], [-2.46, 7.201, 20.768], [-4.936, -1.638, 21.823], [-2.411, 2.736, 21.745], [-9.534, 3.912, 21.783], [-8.291, 6.087, 21.745], [-3.678, 0.502, 21.867], [-1.158, 4.956, 21.721]]}, "structure_relaxed_in_r2scan": {"lattice_angstrom": [[-1.923, 9.993, 0.0], [-9.616, -3.331, 0.0], [-2.136, 2.621, 37.676]], "species": ["Ni", "Ni", "Ni", "Ni", "Ni", "Ni", "Zr", "Zr", "Zr", "Ni", "Ni", "Ni", "Ni", "Ni", "Zr", "Zr", "Ni", "Zr", "Si", "Si", "Si", "Ni", "Ni", "Si", "Ni", "Si", "Ni", "Si", "Ni", "Ni", "Si", "Ni", "Ni", "Ni", "Si", "Ni", "Si", "Ni", "Si", "Si", "Si", "Si", "Si", "Si", "Si", "Ni", "Zr", "Ni", "Si", "Si", "Si", "Si", "Si", "Si", "Si", "Si", "Si", "Si", "Si", "Si", "Si", "Si", "Si", "Si", "Si", "Si", "Si", "Si", "Si", "Si", "Si", "Si", "Si", "Si", "Si", "Si", "Si", "Si", "Si", "Si", "Si", "Si", "Si", "Si", "Si", "Si", "Si", "Si", "Si", "Si", "Si", "Si", "Si", "Si", "Si", "Si", "Si", "Si", "Si", "Si", "Si", "Si", "Si", "Si", "Si", "Si", "Si", "Si", "Si", "Si", "Si", "Si", "Si", "Si", "Si", "Si", "Si", "Si", "Si", "Si", "Si", "Si", "Si", "Si", "Si", "Si", "Si", "Si", "Si", "Si", "Si", "Si", "Si", "Si", "Si", "Si", "Si", "Si", "Si", "Si", "Si", "Si", "Si", "Si", "Ni", "Si", "Si", "Zr", "Si", "Si", "Si", "Si", "Si", "Si", "Ni", "Ni", "Si", "Ni", "Ni", "Ni", "Ni", "Si", "Si", "Si", "Ni", "Si", "Ni", "Ni", "Ni", "Ni", "Ni", "Ni", "Si", "Si", "Si", "Ni", "Zr", "Zr", "Zr", "Ni", "Ni", "Ni", "Ni", "Zr", "Zr", "Zr", "Ni", "Ni", "Ni", "Ni", "Ni", "Ni", "Ni", "Ni", "Ni", "Ni", "Ni", "Ni", "Zr", "Zr", "Zr", "Ni", "Ni", "Ni", "Ni", "Ni", "Ni", "Zr", "Zr", "Zr", "Ni", "Ni", "Ni", "Ni", "Ni", "Ni", "Ni", "Ni", "Ni", "Ni", "Ni", "Ni", "Zr", "Zr", "Zr", "Ni", "Ni", "Ni", "Ni", "Ni", "Ni", "Zr", "Zr", "Zr", "Ni", "Ni", "Ni", "Ni", "Ni", "Ni"], "cartesian_positions_angstrom": [[-3.907, 2.137, -15.395], [-9.504, 5.526, -15.428], [-1.272, 6.579, -15.38], [-8.172, 7.603, -15.248], [-4.901, -0.038, -15.223], [-2.464, 4.481, -15.206], [-1.368, 2.089, -14.84], [-5.57, 7.686, -14.488], [-8.288, 3.301, -14.489], [-6.872, 5.493, -14.375], [-9.383, 0.781, -14.289], [-2.207, -0.234, -14.105], [-8.442, -2.526, -14.083], [-6.018, 1.929, -14.016], [-4.753, 4.039, -13.676], [-6.933, -0.364, -13.663], [-3.326, 6.23, -13.603], [-1.861, 8.526, -13.453], [-10.687, 2.427, -13.283], [-3.702, 1.48, -13.261], [-8.831, 5.915, -13.234], [-1.784, 3.637, -12.79], [-4.174, -0.593, -12.572], [-9.395, -0.965, -12.659], [-7.264, 7.251, -12.392], [-5.14, 6.242, -12.121], [-9.25, 3.88, -12.124], [-7.361, 2.469, -11.992], [-6.907, 4.833, -11.849], [-1.726, 1.266, -11.922], [-3.96, 8.977, -11.753], [-5.44, 1.357, -11.701], [-9.383, 1.296, -11.641], [-7.718, -2.275, -11.674], [-3.014, 5.033, -11.517], [-3.518, 2.842, -11.24], [-5.882, -0.826, -11.06], [-3.245, 7.071, -10.72], [-5.606, 3.432, -10.639], [-3.609, 0.561, -10.582], [-9.647, -2.542, -10.534], [-8.368, 6.092, -10.57], [-1.27, 3.123, -10.54], [-10.61, 3.118, -10.511], [-8.17, -0.258, -10.527], [-10.564, 5.442, -10.603], [-5.873, 7.715, -10.083], [-8.325, 3.87, -9.897], [-3.753, 6.713, -8.454], [-11.502, 6.678, -8.292], [-9.722, 3.266, -8.209], [-5.756, 3.399, -8.288], [-3.816, 0.058, -8.267], [-1.897, 3.309, -8.247], [-7.755, 6.667, -8.246], [-7.703, 0.012, -8.226], [-3.822, 4.515, -7.511], [-7.713, 4.44, -7.508], [-1.95, 7.805, -7.447], [-5.765, 1.158, -7.504], [-1.882, 1.094, -7.44], [-7.701, -2.191, -7.434], [-5.71, 7.764, -7.428], [-9.622, 1.084, -7.413], [-7.693, -2.221, -5.104], [-9.616, 1.11, -5.104], [-5.77, 7.773, -5.104], [-5.77, 1.11, -5.104], [-7.693, 4.442, -5.104], [-1.923, 7.773, -5.104], [-1.923, 1.11, -5.104], [-3.846, 4.442, -5.104], [-5.77, -1.11, -4.318], [-7.693, 2.221, -4.318], [-3.846, 8.883, -4.318], [-3.846, 2.221, -4.318], [-5.77, 5.552, -4.318], [-9.616, 5.552, -4.318], [-9.616, -1.11, -4.318], [-1.923, 5.552, -4.318], [-5.77, -1.11, -1.963], [-7.693, 2.221, -1.963], [-3.846, 8.883, -1.963], [-3.846, 2.221, -1.963], [-5.77, 5.552, -1.963], [-9.616, 5.552, -1.963], [-9.616, -1.11, -1.963], [-1.923, 5.552, -1.963], [-3.846, 0.0, -1.178], [-5.77, 3.331, -1.178], [-1.923, 9.993, -1.178], [-1.923, 3.331, -1.178], [-3.846, 6.662, -1.178], [-7.693, 6.662, -1.178], [-7.693, 0.0, -1.178], [-9.616, 3.331, -1.178], [-3.846, 0.0, 1.178], [-5.77, 3.331, 1.178], [-1.923, 9.993, 1.178], [-1.923, 3.331, 1.178], [-3.846, 6.662, 1.178], [-7.693, 6.662, 1.178], [-7.693, 0.0, 1.178], [-9.616, 3.331, 1.178], [-1.923, 1.11, 1.963], [-3.846, 4.442, 1.963], [-7.693, -2.221, 1.963], [-9.616, 1.11, 1.963], [-1.923, 7.773, 1.963], [-5.77, 7.773, 1.963], [-5.77, 1.11, 1.963], [-7.693, 4.442, 1.963], [-1.923, 1.11, 4.318], [-3.846, 4.442, 4.318], [-7.693, -2.221, 4.318], [-9.616, 1.11, 4.318], [-1.923, 7.773, 4.318], [-5.77, 7.773, 4.318], [-5.77, 1.11, 4.318], [-7.693, 4.442, 4.318], [-9.616, -1.11, 5.104], [-1.923, 5.552, 5.104], [-5.77, -1.11, 5.104], [-7.693, 2.221, 5.104], [-9.616, 5.552, 5.104], [-3.846, 8.883, 5.104], [-3.846, 2.221, 5.104], [-5.77, 5.552, 5.104], [-3.867, 8.895, 7.409], [-5.762, -1.14, 7.446], [-7.679, 2.228, 7.465], [-5.721, 5.578, 7.483], [-9.568, 5.562, 7.469], [-9.634, -1.008, 7.482], [-1.907, 5.599, 7.455], [-3.821, 2.23, 7.516], [-9.622, -3.292, 8.09], [-5.751, 3.344, 8.238], [-7.654, -0.004, 8.265], [-3.852, -0.024, 8.252], [-3.795, 6.73, 8.314], [-9.591, 3.339, 8.275], [-7.651, 6.662, 8.313], [-1.967, 3.439, 8.396], [-2.476, 6.919, 10.326], [-1.932, 9.241, 10.258], [-3.907, -0.779, 10.487], [-0.654, 2.076, 10.573], [-5.844, 3.292, 10.584], [-7.793, -0.04, 10.602], [-4.685, 6.973, 10.686], [-2.018, 4.68, 10.736], [-9.706, 3.142, 10.631], [-7.348, 6.855, 10.676], [-3.839, 8.913, 11.439], [-9.692, 5.533, 11.453], [-7.78, 4.408, 11.526], [-5.865, -1.072, 11.511], [-9.58, 1.033, 11.696], [-7.567, 2.185, 11.608], [-5.821, 5.408, 11.764], [-5.506, 1.386, 12.096], [-4.231, 3.835, 12.206], [-7.66, -2.268, 12.262], [-0.104, 0.182, 12.362], [-1.869, 7.764, 12.406], [-3.381, 5.985, 12.489], [-2.072, 3.373, 12.571], [-3.888, -0.112, 12.662], [-7.414, 0.064, 12.841], [-9.339, 3.644, 13.059], [-7.936, 6.053, 13.097], [-2.055, 1.096, 13.064], [-6.823, 7.956, 13.412], [-10.622, 1.816, 13.511], [-4.032, 2.186, 13.742], [-6.644, 3.648, 14.077], [-4.094, 8.263, 14.064], [-9.437, -0.81, 14.057], [-5.627, 6.135, 14.22], [-8.375, 1.674, 14.315], [-6.952, -1.909, 14.515], [-1.919, 6.893, 14.585], [-10.251, 5.854, 14.561], [-5.75, 0.417, 14.769], [-3.446, 4.629, 14.811], [-3.099, 0.33, 15.261], [-2.006, 2.43, 15.316], [-7.716, 5.909, 15.578], [-9.091, 3.588, 15.603], [-6.481, 8.042, 15.639], [-10.384, 1.44, 15.701], [-2.777, 8.969, 16.168], [-8.028, 0.107, 16.203], [-5.535, 4.663, 16.274], [-4.239, 6.722, 16.226], [-9.266, -2.255, 16.179], [-6.899, 2.246, 16.27], [-1.64, 6.752, 17.212], [-6.767, -2.13, 17.171], [-4.237, 2.314, 17.034], [-3.098, 4.614, 17.375], [-10.054, 5.688, 17.258], [-5.643, 0.189, 17.352], [-8.901, 2.01, 17.649], [-6.311, 6.536, 17.639], [-1.809, 0.923, 17.404], [-10.224, -0.202, 17.67], [-7.699, 4.314, 17.714], [-5.078, 8.81, 17.661], [-7.671, -0.06, 18.675], [-5.153, 4.353, 18.678], [-2.512, 8.799, 18.648], [-8.973, -2.414, 18.645], [-6.427, 2.062, 18.695], [-3.912, 6.536, 18.664], [-9.8, 4.128, 19.294], [-5.275, -1.426, 19.275], [-2.735, 2.932, 19.184], [-1.438, 5.087, 19.249], [-8.587, 6.245, 19.262], [-4.075, 0.706, 19.247], [-8.528, 1.857, 20.295], [-5.992, 6.327, 20.238], [-1.517, 0.748, 20.121], [-9.915, -0.312, 20.333], [-7.391, 4.137, 20.361], [-4.814, 8.583, 20.35], [-6.091, 0.443, 20.619], [-3.494, 4.832, 20.375], [-10.657, 6.031, 20.609], [-7.498, -1.694, 20.733], [-4.935, 2.688, 20.763], [-2.4, 7.176, 20.765], [-4.892, -1.679, 21.807], [-2.351, 2.682, 21.749], [-9.479, 3.884, 21.768], [-8.238, 6.061, 21.726], [-3.617, 0.461, 21.853], [-1.113, 4.916, 21.724]]}}, {"contact_face": "(10-11)", "contact_strains_percent": [2.3, -4.9], "area_angstrom2": 64.1, "formula": "Ni55Si77Zr17", "electron_barrier_eV": 0.51, "hole_barrier_eV": 0.61, "interface_energy_J_per_m2": -0.32, "rough_electron_barriers_at_the_semiconductors_upper_and_lower_faces_from_the_field_in_its_middle_eV": [0.33, 0.68], "depth_of_the_deepest_atom_whose_bonding_differs_from_the_bulks_angstrom": 3.9, "k_mesh": [4, 4, 1], "largest_force_eV_per_angstrom": 0.093, "relaxation_settled": true, "thickest_mixed_layer_angstrom": 3.0, "contact_atoms": 72, "contact_atoms_over_3.6_angstrom_from_the_semiconductors": 35, "structure_from_the_learned_potential": {"lattice_angstrom": [[0.0, 6.662, 0.0], [-9.616, -3.331, 0.0], [-4.41, -1.463, 37.18]], "species": ["Ni", "Ni", "Ni", "Ni", "Ni", "Ni", "Zr", "Ni", "Ni", "Zr", "Zr", "Zr", "Si", "Ni", "Ni", "Ni", "Ni", "Si", "Ni", "Ni", "Ni", "Si", "Si", "Si", "Si", "Si", "Si", "Si", "Si", "Si", "Si", "Si", "Si", "Si", "Si", "Si", "Si", "Si", "Si", "Si", "Si", "Si", "Si", "Si", "Si", "Si", "Si", "Si", "Si", "Si", "Si", "Si", "Si", "Si", "Si", "Si", "Si", "Si", "Si", "Si", "Si", "Si", "Si", "Si", "Si", "Si", "Si", "Si", "Si", "Si", "Si", "Si", "Si", "Si", "Si", "Si", "Si", "Si", "Si", "Si", "Si", "Si", "Si", "Si", "Si", "Si", "Si", "Ni", "Zr", "Ni", "Si", "Ni", "Si", "Si", "Ni", "Si", "Ni", "Ni", "Si", "Ni", "Ni", "Si", "Si", "Si", "Si", "Zr", "Zr", "Ni", "Zr", "Ni", "Zr", "Ni", "Ni", "Ni", "Ni", "Ni", "Ni", "Ni", "Ni", "Ni", "Ni", "Zr", "Zr", "Ni", "Ni", "Ni", "Ni", "Zr", "Zr", "Ni", "Ni", "Ni", "Ni", "Ni", "Ni", "Ni", "Ni", "Zr", "Zr", "Ni", "Ni", "Ni", "Ni", "Zr", "Zr", "Ni", "Ni", "Ni", "Ni"], "cartesian_positions_angstrom": [[-5.95, 1.16, -15.06], [-1.12, 2.809, -15.074], [-8.283, 0.278, -15.101], [-3.464, 2.011, -14.994], [-7.948, 2.906, -14.227], [-3.109, 4.314, -14.069], [-0.619, 5.153, -14.024], [-6.499, -0.758, -13.744], [-1.685, 0.919, -13.749], [-5.47, 3.346, -13.698], [-4.03, -0.024, -13.459], [-8.904, -1.58, -12.996], [-7.607, 1.079, -13.033], [-1.698, 3.1, -12.667], [-1.982, 5.567, -11.741], [-7.606, 2.886, -11.674], [-5.82, 0.984, -11.632], [-6.329, -1.493, -11.622], [-4.119, 4.534, -11.554], [-9.499, 0.97, -11.555], [-3.699, 2.132, -11.523], [-1.697, 1.133, -11.525], [-9.606, 3.099, -10.65], [-3.866, -0.005, -10.629], [-5.584, 3.019, -10.593], [-2.139, 3.644, -10.571], [-7.685, 0.182, -10.568], [-9.617, 3.323, -8.284], [-3.846, -0.008, -8.261], [-5.749, 3.306, -8.25], [-1.913, 3.351, -8.243], [-7.698, 0.012, -8.219], [-7.688, -2.236, -7.492], [-1.918, 1.112, -7.484], [-3.843, 4.441, -7.451], [-5.759, 1.1, -7.447], [-9.613, 1.126, -7.442], [-7.693, -2.221, -5.104], [-3.846, 4.442, -5.104], [-5.77, 1.11, -5.104], [0.0, 4.442, -5.104], [-1.923, 1.11, -5.104], [-5.77, -1.11, -4.318], [-1.923, 5.552, -4.318], [-3.846, 2.221, -4.318], [-7.693, 2.221, -4.318], [0.0, 2.221, -4.318], [-5.77, -1.11, -1.963], [-1.923, 5.552, -1.963], [-3.846, 2.221, -1.963], [-7.693, 2.221, -1.963], [0.0, 2.221, -1.963], [-3.846, 0.0, -1.178], [0.0, 6.662, -1.178], [-1.923, 3.331, -1.178], [-5.77, 3.331, -1.178], [-7.693, 0.0, -1.178], [-3.846, 0.0, 1.178], [0.0, 6.662, 1.178], [-1.923, 3.331, 1.178], [-5.77, 3.331, 1.178], [-7.693, 0.0, 1.178], [-1.923, 1.11, 1.963], [-7.693, -2.221, 1.963], [0.0, 4.442, 1.963], [-3.846, 4.442, 1.963], [-5.77, 1.11, 1.963], [-1.923, 1.11, 4.318], [-7.693, -2.221, 4.318], [0.0, 4.442, 4.318], [-3.846, 4.442, 4.318], [-5.77, 1.11, 4.318], [0.0, 2.221, 5.104], [-5.77, -1.11, 5.104], [-7.693, 2.221, 5.104], [-1.923, 5.552, 5.104], [-3.846, 2.221, 5.104], [-2.013, 5.526, 7.422], [-5.796, -1.159, 7.433], [-7.745, 2.285, 7.445], [-3.846, 2.184, 7.489], [-9.606, -1.113, 7.555], [-1.897, 3.358, 8.295], [-0.132, 6.548, 8.33], [-7.59, 0.115, 8.274], [-3.905, -0.054, 8.285], [-5.767, 3.288, 8.352], [-3.342, 2.984, 10.032], [-7.915, -2.118, 9.892], [-0.894, 3.248, 10.466], [-4.469, 4.883, 10.221], [-4.152, 0.411, 10.512], [-0.367, 5.65, 10.752], [-6.679, 0.859, 10.494], [-5.796, 3.032, 10.637], [-1.963, 1.239, 10.597], [-6.101, -1.124, 11.56], [-2.164, -0.159, 12.289], [-8.74, 0.117, 11.788], [-7.953, 2.403, 11.803], [-0.054, 1.087, 11.851], [-2.429, 4.292, 11.78], [-4.165, 2.114, 11.989], [-7.667, -2.142, 12.9], [-4.249, -0.67, 12.785], [-6.583, 0.64, 13.599], [-1.708, 2.306, 13.638], [-8.895, -0.465, 13.923], [-0.208, 5.489, 13.933], [-4.025, 1.244, 13.967], [-5.171, 3.723, 14.049], [-2.724, 4.718, 14.065], [-7.494, 2.893, 14.414], [-7.131, -1.423, 15.252], [-4.672, -0.613, 15.22], [-2.244, 0.236, 15.178], [0.148, 1.057, 15.282], [-3.3, 2.644, 15.773], [-8.118, 0.915, 15.797], [-0.784, 3.497, 15.769], [-5.6, 1.791, 15.814], [-2.826, 4.98, 16.811], [-7.648, 3.305, 16.942], [-0.385, 5.708, 16.812], [-5.211, 4.052, 16.82], [-3.876, 0.762, 17.194], [-8.699, -0.9, 17.276], [-1.432, 1.494, 17.371], [-6.247, -0.168, 17.394], [-3.504, 2.992, 18.29], [-8.316, 1.308, 18.367], [-0.932, 3.868, 18.348], [-5.744, 2.203, 18.368], [-4.438, -1.391, 18.951], [-9.255, -3.065, 19.014], [-1.862, -0.516, 18.99], [-6.682, -2.164, 19.03], [-3.935, 0.973, 19.891], [-8.754, -0.686, 19.999], [-1.483, 1.707, 20.072], [-6.3, 0.063, 20.086], [-4.974, 3.435, 20.468], [-0.19, 5.077, 20.565], [-2.544, 4.158, 20.438], [-7.351, 2.489, 20.524], [-4.537, -0.914, 21.556], [0.215, 0.629, 21.578], [-2.083, -0.106, 21.535], [-6.864, -1.789, 21.531]]}, "structure_relaxed_in_r2scan": {"lattice_angstrom": [[0.0, 6.662, 0.0], [-9.616, -3.331, 0.0], [-4.438, -1.421, 37.166]], "species": ["Ni", "Ni", "Ni", "Ni", "Ni", "Ni", "Zr", "Ni", "Ni", "Zr", "Zr", "Zr", "Si", "Ni", "Ni", "Ni", "Ni", "Si", "Ni", "Ni", "Ni", "Si", "Si", "Si", "Si", "Si", "Si", "Si", "Si", "Si", "Si", "Si", "Si", "Si", "Si", "Si", "Si", "Si", "Si", "Si", "Si", "Si", "Si", "Si", "Si", "Si", "Si", "Si", "Si", "Si", "Si", "Si", "Si", "Si", "Si", "Si", "Si", "Si", "Si", "Si", "Si", "Si", "Si", "Si", "Si", "Si", "Si", "Si", "Si", "Si", "Si", "Si", "Si", "Si", "Si", "Si", "Si", "Si", "Si", "Si", "Si", "Si", "Si", "Si", "Si", "Si", "Si", "Ni", "Zr", "Ni", "Si", "Ni", "Si", "Si", "Ni", "Si", "Ni", "Ni", "Si", "Ni", "Ni", "Si", "Si", "Si", "Si", "Zr", "Zr", "Ni", "Zr", "Ni", "Zr", "Ni", "Ni", "Ni", "Ni", "Ni", "Ni", "Ni", "Ni", "Ni", "Ni", "Zr", "Zr", "Ni", "Ni", "Ni", "Ni", "Zr", "Zr", "Ni", "Ni", "Ni", "Ni", "Ni", "Ni", "Ni", "Ni", "Zr", "Zr", "Ni", "Ni", "Ni", "Ni", "Zr", "Zr", "Ni", "Ni", "Ni", "Ni"], "cartesian_positions_angstrom": [[-5.954, 1.122, -15.043], [-1.118, 2.792, -15.053], [-8.266, 0.256, -15.091], [-3.467, 2.004, -14.958], [-7.925, 2.864, -14.199], [-3.1, 4.284, -14.036], [-0.594, 5.146, -14.04], [-6.487, -0.809, -13.698], [-1.684, 0.901, -13.716], [-5.473, 3.316, -13.674], [-4.022, -0.031, -13.478], [-8.907, -1.643, -12.99], [-7.572, 1.028, -13.041], [-1.645, 3.105, -12.644], [-2.013, 5.579, -11.781], [-7.611, 2.779, -11.608], [-5.771, 0.927, -11.604], [-6.468, -1.589, -11.572], [-4.202, 4.606, -11.509], [-9.508, 1.012, -11.522], [-3.668, 2.179, -11.56], [-1.666, 1.152, -11.488], [-9.619, 3.124, -10.62], [-3.815, 0.054, -10.611], [-5.567, 2.983, -10.591], [-2.176, 3.705, -10.569], [-7.68, 0.208, -10.563], [-9.63, 3.335, -8.274], [-3.85, 0.011, -8.258], [-5.749, 3.31, -8.258], [-1.925, 3.369, -8.248], [-7.713, 0.032, -8.219], [-7.693, -2.226, -7.501], [-1.926, 1.125, -7.482], [-3.852, 4.452, -7.458], [-5.769, 1.106, -7.448], [-9.625, 1.137, -7.442], [-7.693, -2.221, -5.104], [-3.846, 4.442, -5.104], [-5.77, 1.11, -5.104], [0.0, 4.442, -5.104], [-1.923, 1.11, -5.104], [-5.77, -1.11, -4.318], [-1.923, 5.552, -4.318], [-3.846, 2.221, -4.318], [-7.693, 2.221, -4.318], [0.0, 2.221, -4.318], [-5.77, -1.11, -1.963], [-1.923, 5.552, -1.963], [-3.846, 2.221, -1.963], [-7.693, 2.221, -1.963], [0.0, 2.221, -1.963], [-3.846, 0.0, -1.178], [0.0, 6.662, -1.178], [-1.923, 3.331, -1.178], [-5.77, 3.331, -1.178], [-7.693, 0.0, -1.178], [-3.846, 0.0, 1.178], [0.0, 6.662, 1.178], [-1.923, 3.331, 1.178], [-5.77, 3.331, 1.178], [-7.693, 0.0, 1.178], [-1.923, 1.11, 1.963], [-7.693, -2.221, 1.963], [0.0, 4.442, 1.963], [-3.846, 4.442, 1.963], [-5.77, 1.11, 1.963], [-1.923, 1.11, 4.318], [-7.693, -2.221, 4.318], [0.0, 4.442, 4.318], [-3.846, 4.442, 4.318], [-5.77, 1.11, 4.318], [0.0, 2.221, 5.104], [-5.77, -1.11, 5.104], [-7.693, 2.221, 5.104], [-1.923, 5.552, 5.104], [-3.846, 2.221, 5.104], [-1.996, 5.534, 7.429], [-5.76, -1.164, 7.433], [-7.725, 2.287, 7.44], [-3.827, 2.185, 7.475], [-9.582, -1.101, 7.536], [-1.877, 3.36, 8.294], [-0.107, 6.556, 8.333], [-7.584, 0.108, 8.259], [-3.888, -0.052, 8.298], [-5.738, 3.272, 8.332], [-3.328, 3.003, 10.026], [-7.874, -2.112, 9.909], [-0.886, 3.28, 10.473], [-4.458, 4.887, 10.284], [-4.216, 0.44, 10.513], [-0.363, 5.69, 10.731], [-6.696, 0.836, 10.516], [-5.814, 3.004, 10.6], [-1.998, 1.289, 10.671], [-6.119, -1.146, 11.608], [-2.146, -0.192, 12.302], [-8.751, 0.105, 11.811], [-7.964, 2.411, 11.792], [-0.033, 1.092, 11.843], [-2.434, 4.276, 11.786], [-4.173, 2.142, 11.974], [-7.688, -2.143, 12.955], [-4.252, -0.649, 12.806], [-6.587, 0.63, 13.621], [-1.712, 2.315, 13.616], [-8.896, -0.473, 13.944], [-0.194, 5.472, 13.944], [-4.038, 1.256, 13.962], [-5.195, 3.734, 14.02], [-2.728, 4.723, 14.072], [-7.49, 2.896, 14.453], [-7.126, -1.421, 15.283], [-4.658, -0.596, 15.245], [-2.252, 0.249, 15.165], [0.164, 1.046, 15.281], [-3.302, 2.642, 15.766], [-8.12, 0.904, 15.816], [-0.791, 3.482, 15.786], [-5.597, 1.798, 15.818], [-2.815, 4.979, 16.823], [-7.638, 3.296, 16.97], [-0.379, 5.692, 16.8], [-5.199, 4.047, 16.801], [-3.867, 0.759, 17.221], [-8.695, -0.915, 17.31], [-1.429, 1.482, 17.366], [-6.244, -0.171, 17.404], [-3.49, 2.996, 18.304], [-8.31, 1.304, 18.383], [-0.941, 3.876, 18.365], [-5.745, 2.214, 18.382], [-4.438, -1.384, 18.932], [-9.264, -3.066, 19.003], [-1.874, -0.506, 18.98], [-6.692, -2.144, 19.03], [-3.95, 0.99, 19.907], [-8.773, -0.671, 20.014], [-1.513, 1.741, 20.048], [-6.323, 0.097, 20.076], [-4.987, 3.448, 20.46], [-0.198, 5.093, 20.561], [-2.559, 4.192, 20.457], [-7.375, 2.519, 20.538], [-4.581, -0.9, 21.551], [0.19, 0.644, 21.576], [-2.092, -0.082, 21.525], [-6.881, -1.759, 21.529]]}}, {"contact_face": "(10-10)", "contact_strains_percent": [2.6, -2.8], "area_angstrom2": 89.7, "formula": "Ni70Si112Zr28", "electron_barrier_eV": 0.36, "hole_barrier_eV": 0.76, "interface_energy_J_per_m2": 0.03, "rough_electron_barriers_at_the_semiconductors_upper_and_lower_faces_from_the_field_in_its_middle_eV": [0.42, 0.3], "depth_of_the_deepest_atom_whose_bonding_differs_from_the_bulks_angstrom": 3.9, "k_mesh": [4, 2, 1], "largest_force_eV_per_angstrom": 0.078, "relaxation_settled": true, "thickest_mixed_layer_angstrom": 3.4, "contact_atoms": 98, "contact_atoms_over_3.6_angstrom_from_the_semiconductors": 49, "structure_from_the_learned_potential": {"lattice_angstrom": [[0.0, 6.662, 0.0], [-13.463, -3.331, 0.0], [1.066, 2.356, 38.517]], "species": ["Ni", "Ni", "Ni", "Ni", "Ni", "Ni", "Ni", "Ni", "Ni", "Ni", "Zr", "Zr", "Ni", "Zr", "Zr", "Ni", "Zr", "Zr", "Zr", "Ni", "Ni", "Zr", "Ni", "Si", "Si", "Ni", "Ni", "Si", "Si", "Ni", "Ni", "Ni", "Si", "Si", "Si", "Ni", "Si", "Ni", "Ni", "Si", "Si", "Si", "Si", "Ni", "Si", "Zr", "Si", "Zr", "Si", "Si", "Si", "Si", "Si", "Si", "Si", "Si", "Si", "Si", "Si", "Si", "Si", "Si", "Si", "Si", "Si", "Si", "Si", "Si", "Si", "Si", "Si", "Si", "Si", "Si", "Si", "Si", "Si", "Si", "Si", "Si", "Si", "Si", "Si", "Si", "Si", "Si", "Si", "Si", "Si", "Si", "Si", "Si", "Si", "Si", "Si", "Si", "Si", "Si", "Si", "Si", "Si", "Si", "Si", "Si", "Si", "Si", "Si", "Si", "Si", "Si", "Si", "Si", "Si", "Si", "Si", "Si", "Si", "Si", "Si", "Si", "Si", "Si", "Si", "Si", "Si", "Si", "Si", "Si", "Si", "Si", "Si", "Si", "Si", "Si", "Si", "Zr", "Si", "Si", "Si", "Zr", "Si", "Ni", "Si", "Si", "Si", "Ni", "Si", "Ni", "Ni", "Ni", "Ni", "Ni", "Si", "Si", "Si", "Zr", "Zr", "Zr", "Ni", "Ni", "Zr", "Ni", "Ni", "Zr", "Ni", "Zr", "Zr", "Zr", "Ni", "Ni", "Ni", "Ni", "Ni", "Ni", "Ni", "Ni", "Ni", "Ni", "Ni", "Ni", "Ni", "Ni", "Ni", "Ni", "Ni", "Ni", "Ni", "Ni", "Ni", "Ni", "Zr", "Zr", "Zr", "Zr", "Zr", "Zr", "Zr", "Zr", "Ni", "Ni", "Ni", "Ni", "Ni", "Ni", "Ni", "Ni", "Ni", "Ni", "Ni", "Ni"], "cartesian_positions_angstrom": [[-7.949, 1.447, -16.382], [-6.047, -0.923, -16.36], [-11.232, -1.069, -16.318], [-12.834, 0.81, -16.313], [-1.222, -0.303, -16.246], [-4.541, 3.791, -16.263], [-9.456, 3.393, -16.275], [-2.79, 1.595, -16.167], [-6.98, 3.587, -15.821], [-0.315, 1.912, -15.807], [-12.124, 3.251, -15.607], [-1.966, 3.967, -15.467], [-10.35, 1.138, -15.506], [-8.553, -0.881, -15.381], [-5.436, 1.387, -15.306], [-3.667, -0.608, -15.426], [-12.24, -0.5, -14.018], [-5.528, 4.679, -13.969], [-8.321, 2.463, -13.988], [-0.134, 5.108, -13.871], [-3.557, 2.661, -13.598], [-1.636, 0.741, -13.796], [-10.264, -2.346, -13.822], [-11.076, 1.98, -13.515], [-1.435, 3.459, -12.76], [-2.851, 5.088, -13.221], [-7.054, 0.374, -12.831], [-8.217, -1.661, -12.749], [-5.64, 2.223, -12.648], [-4.462, 0.155, -12.584], [-12.478, 3.658, -12.645], [-9.67, 0.203, -12.642], [-3.403, 1.804, -11.462], [-10.855, -1.79, -11.69], [-12.837, 1.554, -11.683], [-13.145, -0.822, -11.479], [-6.079, -1.097, -11.397], [-7.011, 3.518, -11.35], [-10.514, 2.418, -11.415], [-8.37, 1.613, -11.222], [-2.508, -0.491, -11.273], [-0.338, 0.348, -10.72], [-11.085, 0.31, -10.588], [-8.151, -0.578, -10.604], [-1.574, 2.865, -10.38], [-4.087, 4.202, -10.439], [-9.066, 3.873, -10.309], [-5.773, 1.156, -10.096], [-3.839, -0.052, -8.456], [-7.778, -0.071, -8.385], [-5.832, 3.318, -8.366], [-0.01, 0.056, -8.349], [-11.473, 0.054, -8.257], [-1.922, 3.334, -8.141], [-9.58, 3.373, -8.105], [-13.427, 1.169, -7.502], [-11.552, -2.179, -7.487], [-1.962, 1.06, -7.476], [-3.909, 4.433, -7.478], [-5.797, 1.042, -7.446], [-9.571, 1.13, -7.431], [-7.653, 4.462, -7.4], [-7.693, 4.442, -5.104], [-3.846, 4.442, -5.104], [-5.77, 1.11, -5.104], [0.0, 4.442, -5.104], [-1.923, 1.11, -5.104], [-9.616, 1.11, -5.104], [-11.539, -2.221, -5.104], [-5.77, -1.11, -4.318], [-1.923, 5.552, -4.318], [-3.846, 2.221, -4.318], [-11.539, 2.221, -4.318], [0.0, 2.221, -4.318], [-7.693, 2.221, -4.318], [-9.616, -1.11, -4.318], [-5.77, -1.11, -1.963], [-1.923, 5.552, -1.963], [-3.846, 2.221, -1.963], [-11.539, 2.221, -1.963], [0.0, 2.221, -1.963], [-7.693, 2.221, -1.963], [-9.616, -1.11, -1.963], [-3.846, 0.0, -1.178], [0.0, 6.662, -1.178], [-1.923, 3.331, -1.178], [-9.616, 3.331, -1.178], [-11.539, 0.0, -1.178], [-5.77, 3.331, -1.178], [-7.693, 0.0, -1.178], [-3.846, 0.0, 1.178], [0.0, 6.662, 1.178], [-1.923, 3.331, 1.178], [-9.616, 3.331, 1.178], [-11.539, 0.0, 1.178], [-5.77, 3.331, 1.178], [-7.693, 0.0, 1.178], [-1.923, 1.11, 1.963], [-11.539, -2.221, 1.963], [0.0, 4.442, 1.963], [-7.693, 4.442, 1.963], [-9.616, 1.11, 1.963], [-3.846, 4.442, 1.963], [-5.77, 1.11, 1.963], [-1.923, 1.11, 4.318], [-11.539, -2.221, 4.318], [0.0, 4.442, 4.318], [-7.693, 4.442, 4.318], [-9.616, 1.11, 4.318], [-3.846, 4.442, 4.318], [-5.77, 1.11, 4.318], [0.0, 2.221, 5.104], [-9.616, -1.11, 5.104], [-11.539, 2.221, 5.104], [-5.77, -1.11, 5.104], [-7.693, 2.221, 5.104], [-1.923, 5.552, 5.104], [-3.846, 2.221, 5.104], [-5.776, -1.134, 7.406], [-3.863, 2.204, 7.435], [-1.926, 5.567, 7.445], [-13.44, -1.076, 7.473], [-11.52, 2.253, 7.48], [-9.647, -1.117, 7.477], [-7.714, 2.252, 7.56], [-1.943, 3.338, 8.166], [-3.878, -0.026, 8.199], [-7.668, -0.06, 8.233], [-13.47, -3.294, 8.226], [-5.725, 3.356, 8.322], [-11.536, 0.041, 8.336], [-9.645, 3.355, 8.372], [-7.711, -1.076, 10.391], [-2.494, 3.477, 10.412], [-4.326, -0.035, 10.486], [-6.697, 1.536, 10.597], [-0.164, 0.224, 10.57], [-5.063, 3.872, 10.614], [-11.559, 0.1, 10.752], [-10.458, -2.33, 10.83], [-2.074, 5.565, 11.336], [-3.95, 2.11, 11.394], [-9.259, 0.29, 11.51], [-12.985, 1.591, 11.751], [-8.684, 2.794, 11.82], [-5.868, -1.038, 11.813], [-1.786, 1.594, 11.887], [-12.971, -1.454, 12.012], [-10.709, 1.772, 12.394], [-1.297, 3.724, 12.526], [-8.269, -1.463, 12.595], [-3.557, -0.01, 12.586], [-6.596, 3.643, 12.86], [-5.282, 1.405, 13.039], [-11.911, 3.54, 13.21], [-3.899, 4.242, 13.664], [-10.747, -0.696, 13.766], [-7.867, 1.111, 13.823], [-9.534, 3.529, 13.8], [-2.849, 1.909, 13.867], [-1.174, -0.341, 13.946], [-12.688, 1.212, 13.92], [-5.884, 2.665, 15.009], [-0.889, 3.038, 15.229], [-12.631, -2.39, 15.359], [-7.583, -1.875, 15.28], [-4.359, 0.384, 15.413], [-10.925, 2.192, 15.467], [-2.569, 5.1, 15.701], [-9.297, 0.151, 15.717], [-3.454, 2.852, 16.12], [-8.392, 2.421, 16.129], [-11.78, -0.172, 16.144], [-10.178, -2.058, 16.146], [-4.98, 4.694, 16.166], [-1.722, 0.709, 16.199], [-0.141, 5.423, 16.206], [-6.9, 0.516, 16.205], [-10.104, 1.128, 17.71], [-6.702, 3.576, 17.496], [0.004, 1.906, 17.53], [-3.37, -0.582, 17.69], [-11.907, 3.358, 17.585], [-8.485, -0.848, 17.665], [-1.768, 4.097, 17.658], [-5.182, 1.705, 17.506], [-0.912, 6.371, 18.31], [-10.992, -1.114, 18.28], [-4.24, 3.842, 18.295], [-7.628, 1.418, 18.305], [-12.699, 0.948, 18.413], [-9.297, 3.49, 18.438], [-2.584, 1.789, 18.476], [-5.929, -0.71, 18.392], [-12.685, -2.362, 19.944], [-9.295, 0.141, 19.982], [-2.571, 5.079, 20.011], [-5.924, 2.62, 19.921], [-10.986, 2.229, 20.078], [-7.624, 4.741, 20.064], [-0.913, 3.033, 20.16], [-4.238, 0.498, 20.085], [-1.822, 0.823, 20.865], [-11.893, 0.001, 20.695], [-5.124, 4.931, 20.738], [-8.505, 2.516, 20.825], [-0.022, 5.285, 20.732], [-10.058, -2.253, 20.819], [-3.351, 2.724, 20.887], [-6.732, 0.297, 20.737]]}, "structure_relaxed_in_r2scan": {"lattice_angstrom": [[0.0, 6.662, 0.0], [-13.463, -3.331, 0.0], [1.076, 2.345, 38.466]], "species": ["Ni", "Ni", "Ni", "Ni", "Ni", "Ni", "Ni", "Ni", "Ni", "Ni", "Zr", "Zr", "Ni", "Zr", "Zr", "Ni", "Zr", "Zr", "Zr", "Ni", "Ni", "Zr", "Ni", "Si", "Si", "Ni", "Ni", "Si", "Si", "Ni", "Ni", "Ni", "Si", "Si", "Si", "Ni", "Si", "Ni", "Ni", "Si", "Si", "Si", "Si", "Ni", "Si", "Zr", "Si", "Zr", "Si", "Si", "Si", "Si", "Si", "Si", "Si", "Si", "Si", "Si", "Si", "Si", "Si", "Si", "Si", "Si", "Si", "Si", "Si", "Si", "Si", "Si", "Si", "Si", "Si", "Si", "Si", "Si", "Si", "Si", "Si", "Si", "Si", "Si", "Si", "Si", "Si", "Si", "Si", "Si", "Si", "Si", "Si", "Si", "Si", "Si", "Si", "Si", "Si", "Si", "Si", "Si", "Si", "Si", "Si", "Si", "Si", "Si", "Si", "Si", "Si", "Si", "Si", "Si", "Si", "Si", "Si", "Si", "Si", "Si", "Si", "Si", "Si", "Si", "Si", "Si", "Si", "Si", "Si", "Si", "Si", "Si", "Si", "Si", "Si", "Si", "Si", "Zr", "Si", "Si", "Si", "Zr", "Si", "Ni", "Si", "Si", "Si", "Ni", "Si", "Ni", "Ni", "Ni", "Ni", "Ni", "Si", "Si", "Si", "Zr", "Zr", "Zr", "Ni", "Ni", "Zr", "Ni", "Ni", "Zr", "Ni", "Zr", "Zr", "Zr", "Ni", "Ni", "Ni", "Ni", "Ni", "Ni", "Ni", "Ni", "Ni", "Ni", "Ni", "Ni", "Ni", "Ni", "Ni", "Ni", "Ni", "Ni", "Ni", "Ni", "Ni", "Ni", "Zr", "Zr", "Zr", "Zr", "Zr", "Zr", "Zr", "Zr", "Ni", "Ni", "Ni", "Ni", "Ni", "Ni", "Ni", "Ni", "Ni", "Ni", "Ni", "Ni"], "cartesian_positions_angstrom": [[-7.958, 1.459, -16.363], [-6.042, -0.933, -16.343], [-11.226, -1.07, -16.286], [-12.834, 0.82, -16.281], [-1.225, -0.291, -16.217], [-4.53, 3.792, -16.228], [-9.468, 3.401, -16.242], [-2.787, 1.609, -16.158], [-6.988, 3.59, -15.808], [-0.318, 1.922, -15.79], [-12.124, 3.264, -15.6], [-1.978, 3.981, -15.47], [-10.352, 1.15, -15.507], [-8.542, -0.866, -15.36], [-5.439, 1.387, -15.292], [-3.684, -0.594, -15.414], [-12.259, -0.501, -13.985], [-5.519, 4.667, -13.956], [-8.326, 2.461, -13.972], [-0.142, 5.115, -13.862], [-3.579, 2.662, -13.666], [-1.639, 0.729, -13.774], [-10.251, -2.295, -13.858], [-11.077, 1.979, -13.507], [-1.435, 3.423, -12.787], [-2.845, 5.076, -13.18], [-7.053, 0.368, -12.807], [-8.165, -1.676, -12.756], [-5.665, 2.23, -12.654], [-4.454, 0.18, -12.621], [-12.456, 3.657, -12.644], [-9.67, 0.14, -12.584], [-3.438, 1.865, -11.497], [-10.834, -1.798, -11.702], [-12.853, 1.559, -11.678], [-13.172, -0.869, -11.47], [-6.037, -1.09, -11.413], [-6.995, 3.514, -11.284], [-10.475, 2.347, -11.4], [-8.335, 1.566, -11.194], [-2.555, -0.43, -11.241], [-0.358, 0.326, -10.745], [-11.186, 0.274, -10.607], [-8.1, -0.645, -10.593], [-1.592, 2.876, -10.407], [-4.051, 4.23, -10.372], [-9.086, 3.849, -10.328], [-5.75, 1.162, -10.116], [-3.851, -0.029, -8.452], [-7.779, -0.078, -8.386], [-5.843, 3.306, -8.35], [-0.024, 0.053, -8.362], [-11.49, 0.044, -8.268], [-1.956, 3.342, -8.157], [-9.579, 3.363, -8.103], [-13.447, 1.16, -7.507], [-11.559, -2.192, -7.492], [-1.968, 1.066, -7.479], [-3.944, 4.453, -7.468], [-5.821, 1.04, -7.437], [-9.578, 1.11, -7.44], [-7.656, 4.455, -7.401], [-7.693, 4.442, -5.104], [-3.846, 4.442, -5.104], [-5.77, 1.11, -5.104], [0.0, 4.442, -5.104], [-1.923, 1.11, -5.104], [-9.616, 1.11, -5.104], [-11.539, -2.221, -5.104], [-5.77, -1.11, -4.318], [-1.923, 5.552, -4.318], [-3.846, 2.221, -4.318], [-11.539, 2.221, -4.318], [0.0, 2.221, -4.318], [-7.693, 2.221, -4.318], [-9.616, -1.11, -4.318], [-5.77, -1.11, -1.963], [-1.923, 5.552, -1.963], [-3.846, 2.221, -1.963], [-11.539, 2.221, -1.963], [0.0, 2.221, -1.963], [-7.693, 2.221, -1.963], [-9.616, -1.11, -1.963], [-3.846, 0.0, -1.178], [0.0, 6.662, -1.178], [-1.923, 3.331, -1.178], [-9.616, 3.331, -1.178], [-11.539, 0.0, -1.178], [-5.77, 3.331, -1.178], [-7.693, 0.0, -1.178], [-3.846, 0.0, 1.178], [0.0, 6.662, 1.178], [-1.923, 3.331, 1.178], [-9.616, 3.331, 1.178], [-11.539, 0.0, 1.178], [-5.77, 3.331, 1.178], [-7.693, 0.0, 1.178], [-1.923, 1.11, 1.963], [-11.539, -2.221, 1.963], [0.0, 4.442, 1.963], [-7.693, 4.442, 1.963], [-9.616, 1.11, 1.963], [-3.846, 4.442, 1.963], [-5.77, 1.11, 1.963], [-1.923, 1.11, 4.318], [-11.539, -2.221, 4.318], [0.0, 4.442, 4.318], [-7.693, 4.442, 4.318], [-9.616, 1.11, 4.318], [-3.846, 4.442, 4.318], [-5.77, 1.11, 4.318], [0.0, 2.221, 5.104], [-9.616, -1.11, 5.104], [-11.539, 2.221, 5.104], [-5.77, -1.11, 5.104], [-7.693, 2.221, 5.104], [-1.923, 5.552, 5.104], [-3.846, 2.221, 5.104], [-5.784, -1.118, 7.399], [-3.869, 2.216, 7.448], [-1.926, 5.56, 7.448], [-13.434, -1.078, 7.484], [-11.507, 2.254, 7.486], [-9.643, -1.137, 7.46], [-7.72, 2.253, 7.546], [-1.939, 3.331, 8.198], [-3.879, -0.026, 8.197], [-7.692, -0.062, 8.209], [-13.471, -3.305, 8.227], [-5.739, 3.374, 8.317], [-11.518, 0.037, 8.337], [-9.631, 3.353, 8.407], [-7.733, -1.022, 10.391], [-2.494, 3.472, 10.461], [-4.313, -0.133, 10.484], [-6.697, 1.531, 10.592], [-0.182, 0.207, 10.589], [-5.075, 3.881, 10.626], [-11.501, 0.102, 10.774], [-10.424, -2.328, 10.878], [-2.072, 5.582, 11.326], [-3.983, 2.055, 11.326], [-9.227, 0.317, 11.553], [-12.958, 1.58, 11.765], [-8.64, 2.809, 11.858], [-5.895, -1.025, 11.818], [-1.805, 1.641, 11.919], [-12.97, -1.448, 11.988], [-10.698, 1.788, 12.393], [-1.26, 3.749, 12.542], [-8.246, -1.461, 12.61], [-3.568, -0.005, 12.58], [-6.582, 3.631, 12.844], [-5.277, 1.39, 13.052], [-11.909, 3.546, 13.221], [-3.896, 4.232, 13.613], [-10.766, -0.689, 13.767], [-7.846, 1.106, 13.832], [-9.569, 3.546, 13.802], [-2.856, 1.886, 13.896], [-1.179, -0.33, 13.938], [-12.683, 1.25, 13.945], [-5.872, 2.664, 15.01], [-0.886, 3.034, 15.216], [-12.629, -2.394, 15.374], [-7.584, -1.882, 15.257], [-4.343, 0.368, 15.415], [-10.904, 2.191, 15.489], [-2.568, 5.091, 15.682], [-9.284, 0.157, 15.711], [-3.447, 2.85, 16.119], [-8.382, 2.416, 16.133], [-11.78, -0.168, 16.145], [-10.177, -2.047, 16.14], [-4.962, 4.692, 16.172], [-1.73, 0.707, 16.191], [-0.138, 5.431, 16.199], [-6.889, 0.507, 16.209], [-10.103, 1.112, 17.718], [-6.694, 3.571, 17.496], [0.003, 1.907, 17.538], [-3.358, -0.591, 17.691], [-11.902, 3.358, 17.599], [-8.481, -0.857, 17.658], [-1.764, 4.108, 17.655], [-5.176, 1.696, 17.519], [-0.906, 6.376, 18.317], [-10.987, -1.116, 18.288], [-4.233, 3.836, 18.308], [-7.628, 1.407, 18.306], [-12.697, 0.952, 18.385], [-9.294, 3.48, 18.416], [-2.58, 1.788, 18.448], [-5.923, -0.721, 18.366], [-12.68, -2.362, 19.942], [-9.289, 0.131, 19.975], [-2.561, 5.08, 19.998], [-5.921, 2.609, 19.919], [-10.978, 2.222, 20.051], [-7.623, 4.73, 20.033], [-0.904, 3.031, 20.124], [-4.231, 0.494, 20.048], [-1.82, 0.828, 20.827], [-11.885, 0.006, 20.663], [-5.12, 4.93, 20.709], [-8.502, 2.505, 20.795], [-0.016, 5.278, 20.698], [-10.052, -2.262, 20.773], [-3.352, 2.731, 20.852], [-6.728, 0.283, 20.704]]}}, {"contact_face": "(10-10)", "contact_strains_percent": [2.4, 0.1], "area_angstrom2": 115.3, "formula": "Ni90Si144Zr31", "electron_barrier_eV": 0.48, "hole_barrier_eV": 0.64, "interface_energy_J_per_m2": 0.06, "rough_electron_barriers_at_the_semiconductors_upper_and_lower_faces_from_the_field_in_its_middle_eV": [0.57, 0.38], "depth_of_the_deepest_atom_whose_bonding_differs_from_the_bulks_angstrom": 3.9, "k_mesh": [4, 2, 1], "largest_force_eV_per_angstrom": 0.097, "relaxation_settled": true, "thickest_mixed_layer_angstrom": 3.8, "contact_atoms": 121, "contact_atoms_over_3.6_angstrom_from_the_semiconductors": 62, "structure_from_the_learned_potential": {"lattice_angstrom": [[-1.923, 9.993, 0.0], [-11.539, 0.0, 0.0], [-1.83, -2.432, 37.994]], "species": ["Ni", "Ni", "Ni", "Ni", "Ni", "Ni", "Ni", "Ni", "Ni", "Ni", "Ni", "Ni", "Ni", "Zr", "Zr", "Ni", "Zr", "Zr", "Ni", "Zr", "Si", "Ni", "Ni", "Ni", "Ni", "Zr", "Zr", "Zr", "Zr", "Si", "Si", "Ni", "Zr", "Ni", "Ni", "Ni", "Ni", "Si", "Si", "Ni", "Si", "Ni", "Si", "Ni", "Ni", "Ni", "Si", "Si", "Si", "Si", "Si", "Si", "Si", "Si", "Si", "Si", "Si", "Zr", "Ni", "Si", "Si", "Si", "Si", "Si", "Si", "Si", "Si", "Si", "Si", "Si", "Si", "Si", "Si", "Si", "Si", "Si", "Si", "Si", "Si", "Si", "Si", "Si", "Si", "Si", "Si", "Si", "Si", "Si", "Si", "Si", "Si", "Si", "Si", "Si", "Si", "Si", "Si", "Si", "Si", "Si", "Si", "Si", "Si", "Si", "Si", "Si", "Si", "Si", "Si", "Si", "Si", "Si", "Si", "Si", "Si", "Si", "Si", "Si", "Si", "Si", "Si", "Si", "Si", "Si", "Si", "Si", "Si", "Si", "Si", "Si", "Si", "Si", "Si", "Si", "Si", "Si", "Si", "Si", "Si", "Si", "Si", "Si", "Si", "Si", "Si", "Si", "Si", "Si", "Si", "Si", "Si", "Si", "Si", "Si", "Si", "Si", "Si", "Si", "Si", "Si", "Si", "Si", "Si", "Si", "Si", "Si", "Si", "Si", "Si", "Si", "Si", "Si", "Si", "Si", "Si", "Si", "Ni", "Ni", "Si", "Ni", "Si", "Ni", "Si", "Si", "Si", "Ni", "Ni", "Ni", "Si", "Si", "Ni", "Ni", "Ni", "Si", "Ni", "Si", "Zr", "Zr", "Zr", "Zr", "Ni", "Zr", "Ni", "Ni", "Ni", "Zr", "Ni", "Ni", "Zr", "Zr", "Zr", "Ni", "Zr", "Ni", "Ni", "Ni", "Ni", "Ni", "Ni", "Ni", "Ni", "Ni", "Ni", "Ni", "Ni", "Ni", "Ni", "Ni", "Ni", "Ni", "Ni", "Ni", "Ni", "Ni", "Ni", "Ni", "Ni", "Ni", "Ni", "Ni", "Zr", "Zr", "Zr", "Zr", "Zr", "Zr", "Zr", "Zr", "Zr", "Zr", "Ni", "Ni", "Ni", "Ni", "Ni", "Ni", "Ni", "Ni", "Ni", "Ni", "Ni", "Ni", "Ni", "Ni", "Ni"], "cartesian_positions_angstrom": [[-5.07, 6.989, -16.185], [-8.101, 8.226, -16.103], [-11.89, 5.068, -16.11], [-9.557, 4.214, -16.074], [-10.295, 9.182, -16.011], [-6.767, 3.19, -15.976], [-10.928, 0.216, -15.954], [-2.859, 6.076, -16.056], [-4.507, 2.132, -15.888], [-1.721, 1.025, -15.942], [-3.269, 8.483, -15.572], [-4.826, 4.686, -15.491], [-9.884, 6.58, -15.364], [-5.774, 9.31, -15.318], [-12.356, 7.623, -15.273], [-11.406, 2.681, -15.19], [-7.226, 5.863, -15.232], [-2.434, 3.56, -15.108], [-6.404, 0.653, -15.2], [-8.832, 1.838, -14.987], [-10.884, 4.952, -14.108], [-11.475, 9.671, -13.83], [-1.57, 5.561, -13.857], [-8.749, 4.368, -13.846], [-3.054, 1.396, -13.822], [-9.158, 8.475, -13.712], [-2.639, 9.938, -13.689], [-5.687, 3.347, -13.528], [-4.093, 6.668, -13.628], [-5.139, 0.6, -13.322], [-6.665, 7.574, -13.01], [-11.17, 7.031, -13.013], [-11.334, 2.74, -12.51], [-5.319, 9.26, -12.492], [-7.224, 0.97, -12.588], [-7.174, 5.532, -12.23], [-1.837, 7.155, -11.89], [-3.542, 2.539, -11.988], [-12.192, 5.173, -11.81], [-2.989, 4.718, -11.94], [-11.86, 8.874, -11.79], [-9.848, 5.225, -11.718], [-8.168, 3.034, -12.217], [-9.513, 1.089, -11.628], [-7.689, 9.192, -11.484], [-1.904, 1.079, -11.511], [-5.174, 5.064, -11.312], [-3.497, 8.679, -11.333], [-8.436, 6.963, -10.845], [-5.754, 1.794, -11.008], [-9.728, 9.71, -10.665], [-11.454, 0.537, -10.586], [-10.954, 6.948, -10.585], [-3.897, 0.374, -10.502], [-3.4, 6.421, -10.472], [-9.581, 3.249, -10.417], [-1.712, 3.224, -10.553], [-5.847, 7.546, -10.235], [-6.738, 3.688, -10.492], [-7.785, 6.649, -8.353], [-5.837, 3.297, -8.432], [-11.512, 0.058, -8.27], [-11.5, 6.7, -8.279], [-9.619, 9.974, -8.292], [-5.751, 10.016, -8.192], [-3.797, 6.6, -8.181], [-9.608, 3.324, -8.116], [-1.918, 3.339, -8.222], [-7.666, 4.449, -7.478], [-1.895, 7.813, -7.491], [-5.804, 7.746, -7.48], [-5.797, 1.116, -7.48], [-3.909, 4.362, -7.484], [-9.609, 7.796, -7.431], [-11.547, 4.475, -7.46], [-9.587, 1.09, -7.434], [-1.888, 1.119, -7.438], [-7.693, 4.442, -5.104], [-9.616, 7.773, -5.104], [-9.616, 1.11, -5.104], [-3.846, 4.442, -5.104], [-5.77, 7.773, -5.104], [-5.77, 1.11, -5.104], [-11.539, 4.442, -5.104], [-1.923, 7.773, -5.104], [-1.923, 1.11, -5.104], [-5.77, 5.552, -4.318], [-7.693, 8.883, -4.318], [-7.693, 2.221, -4.318], [-1.923, 5.552, -4.318], [-3.846, 8.883, -4.318], [-3.846, 2.221, -4.318], [-9.616, 5.552, -4.318], [-11.539, 8.883, -4.318], [-11.539, 2.221, -4.318], [-5.77, 5.552, -1.963], [-7.693, 8.883, -1.963], [-7.693, 2.221, -1.963], [-1.923, 5.552, -1.963], [-3.846, 8.883, -1.963], [-3.846, 2.221, -1.963], [-9.616, 5.552, -1.963], [-11.539, 8.883, -1.963], [-11.539, 2.221, -1.963], [-3.846, 6.662, -1.178], [-5.77, 9.993, -1.178], [-5.77, 3.331, -1.178], [-11.539, 6.662, -1.178], [-1.923, 9.993, -1.178], [-1.923, 3.331, -1.178], [-7.693, 6.662, -1.178], [-9.616, 9.993, -1.178], [-9.616, 3.331, -1.178], [-3.846, 6.662, 1.178], [-5.77, 9.993, 1.178], [-5.77, 3.331, 1.178], [-11.539, 6.662, 1.178], [-1.923, 9.993, 1.178], [-1.923, 3.331, 1.178], [-7.693, 6.662, 1.178], [-9.616, 9.993, 1.178], [-9.616, 3.331, 1.178], [-1.923, 7.773, 1.963], [-1.923, 1.11, 1.963], [-3.846, 4.442, 1.963], [-9.616, 7.773, 1.963], [-9.616, 1.11, 1.963], [-11.539, 4.442, 1.963], [-5.77, 7.773, 1.963], [-5.77, 1.11, 1.963], [-7.693, 4.442, 1.963], [-1.923, 7.773, 4.318], [-1.923, 1.11, 4.318], [-3.846, 4.442, 4.318], [-9.616, 7.773, 4.318], [-9.616, 1.11, 4.318], [-11.539, 4.442, 4.318], [-5.77, 7.773, 4.318], [-5.77, 1.11, 4.318], [-7.693, 4.442, 4.318], [-11.539, 8.883, 5.104], [-11.539, 2.221, 5.104], [-1.923, 5.552, 5.104], [-7.693, 8.883, 5.104], [-7.693, 2.221, 5.104], [-9.616, 5.552, 5.104], [-3.846, 8.883, 5.104], [-3.846, 2.221, 5.104], [-5.77, 5.552, 5.104], [-11.562, 8.883, 7.407], [-11.551, 2.205, 7.459], [-9.566, 5.54, 7.467], [-7.688, 8.828, 7.465], [-3.834, 8.863, 7.468], [-3.863, 2.229, 7.472], [-5.766, 5.575, 7.474], [-7.699, 2.243, 7.481], [-1.941, 5.545, 7.492], [-9.618, 9.972, 8.132], [-11.501, 6.654, 8.145], [-5.773, 9.972, 8.193], [-5.78, 3.372, 8.252], [-9.65, 3.327, 8.249], [-1.921, 3.312, 8.255], [-13.468, 9.985, 8.271], [-3.856, 6.665, 8.321], [-7.679, 6.634, 8.38], [-11.417, 7.432, 10.312], [-9.97, 9.51, 10.371], [-5.891, 9.924, 10.537], [-5.815, 3.582, 10.598], [-9.698, 3.423, 10.603], [-1.935, 3.431, 10.612], [-0.07, 0.022, 10.648], [-3.908, 6.619, 10.708], [-7.677, 6.544, 10.833], [-3.958, 2.101, 11.216], [-3.772, 4.471, 11.348], [-9.594, 1.094, 11.454], [-7.805, 8.96, 11.477], [-1.863, 7.652, 11.481], [-7.791, 2.701, 11.551], [-6.034, 1.3, 11.588], [-11.6, 4.517, 11.593], [-2.009, 1.04, 11.667], [-3.768, 8.801, 11.741], [-11.584, 2.174, 11.832], [-5.79, 5.688, 11.868], [-9.655, 7.665, 11.946], [-5.775, 7.942, 12.011], [-9.364, 5.33, 12.014], [-11.659, 6.607, 12.489], [-7.822, 0.254, 12.552], [-7.398, 4.486, 12.912], [-2.26, 2.868, 12.966], [-4.519, 3.34, 13.137], [-2.533, 5.544, 13.481], [-4.239, 0.512, 13.581], [-12.599, 9.353, 13.592], [-9.437, 2.762, 13.699], [-6.563, 2.301, 13.704], [-7.642, 7.2, 13.79], [-11.738, 4.207, 13.755], [-1.649, 0.294, 13.785], [-10.212, 8.212, 13.968], [-4.424, 8.107, 15.048], [-8.405, 5.088, 15.176], [-3.407, 3.268, 15.17], [-10.914, 6.144, 15.181], [-7.427, 0.238, 15.233], [-0.888, 2.214, 15.211], [-1.852, 7.258, 15.322], [-5.86, 4.415, 15.237], [-9.982, 1.121, 15.525], [-6.901, 9.122, 15.531], [-5.282, 1.677, 15.888], [-2.317, 9.63, 15.939], [-3.008, 0.68, 15.948], [-8.001, 2.723, 15.97], [-1.503, 4.763, 15.942], [-3.687, 5.697, 15.96], [-10.31, 3.633, 15.995], [-11.514, 8.729, 16.014], [-8.858, 7.659, 16.065], [-6.589, 6.775, 16.11], [-8.766, 0.722, 17.51], [-2.268, 2.728, 17.346], [-7.287, 4.73, 17.392], [-12.267, 6.746, 17.412], [-5.672, 8.7, 17.49], [-8.063, 9.66, 17.517], [-11.158, 1.672, 17.499], [-4.523, 3.66, 17.33], [-9.552, 5.643, 17.379], [-3.047, 7.681, 17.379], [-4.182, 1.17, 18.045], [-9.18, 3.185, 18.111], [-2.619, 5.207, 18.107], [-7.676, 7.209, 18.197], [-12.675, 9.215, 18.097], [-6.651, 2.189, 18.173], [-11.688, 4.214, 18.188], [-5.114, 6.188, 18.173], [-10.18, 8.203, 18.284], [-1.703, 0.183, 18.243], [-6.877, 9.189, 19.834], [-9.983, 1.186, 19.803], [-3.418, 3.153, 19.665], [-8.437, 5.191, 19.728], [-1.872, 7.264, 19.75], [-7.452, 0.199, 19.93], [-0.945, 2.202, 19.811], [-5.863, 4.16, 19.731], [-10.969, 6.228, 19.818], [-4.358, 8.19, 19.899], [-5.494, 1.686, 20.52], [-10.55, 3.751, 20.528], [-3.9, 5.696, 20.427], [-9.034, 7.74, 20.615], [-2.475, 9.753, 20.645], [-2.857, 0.622, 20.61], [-7.849, 2.669, 20.468], [-1.321, 4.684, 20.505], [-6.279, 6.636, 20.448], [-11.308, 8.712, 20.677]]}, "structure_relaxed_in_r2scan": {"lattice_angstrom": [[-1.923, 9.993, 0.0], [-11.539, 0.0, 0.0], [-1.845, -2.449, 37.977]], "species": ["Ni", "Ni", "Ni", "Ni", "Ni", "Ni", "Ni", "Ni", "Ni", "Ni", "Ni", "Ni", "Ni", "Zr", "Zr", "Ni", "Zr", "Zr", "Ni", "Zr", "Si", "Ni", "Ni", "Ni", "Ni", "Zr", "Zr", "Zr", "Zr", "Si", "Si", "Ni", "Zr", "Ni", "Ni", "Ni", "Ni", "Si", "Si", "Ni", "Si", "Ni", "Si", "Ni", "Ni", "Ni", "Si", "Si", "Si", "Si", "Si", "Si", "Si", "Si", "Si", "Si", "Si", "Zr", "Ni", "Si", "Si", "Si", "Si", "Si", "Si", "Si", "Si", "Si", "Si", "Si", "Si", "Si", "Si", "Si", "Si", "Si", "Si", "Si", "Si", "Si", "Si", "Si", "Si", "Si", "Si", "Si", "Si", "Si", "Si", "Si", "Si", "Si", "Si", "Si", "Si", "Si", "Si", "Si", "Si", "Si", "Si", "Si", "Si", "Si", "Si", "Si", "Si", "Si", "Si", "Si", "Si", "Si", "Si", "Si", "Si", "Si", "Si", "Si", "Si", "Si", "Si", "Si", "Si", "Si", "Si", "Si", "Si", "Si", "Si", "Si", "Si", "Si", "Si", "Si", "Si", "Si", "Si", "Si", "Si", "Si", "Si", "Si", "Si", "Si", "Si", "Si", "Si", "Si", "Si", "Si", "Si", "Si", "Si", "Si", "Si", "Si", "Si", "Si", "Si", "Si", "Si", "Si", "Si", "Si", "Si", "Si", "Si", "Si", "Si", "Si", "Si", "Si", "Si", "Si", "Si", "Si", "Ni", "Ni", "Si", "Ni", "Si", "Ni", "Si", "Si", "Si", "Ni", "Ni", "Ni", "Si", "Si", "Ni", "Ni", "Ni", "Si", "Ni", "Si", "Zr", "Zr", "Zr", "Zr", "Ni", "Zr", "Ni", "Ni", "Ni", "Zr", "Ni", "Ni", "Zr", "Zr", "Zr", "Ni", "Zr", "Ni", "Ni", "Ni", "Ni", "Ni", "Ni", "Ni", "Ni", "Ni", "Ni", "Ni", "Ni", "Ni", "Ni", "Ni", "Ni", "Ni", "Ni", "Ni", "Ni", "Ni", "Ni", "Ni", "Ni", "Ni", "Ni", "Ni", "Zr", "Zr", "Zr", "Zr", "Zr", "Zr", "Zr", "Zr", "Zr", "Zr", "Ni", "Ni", "Ni", "Ni", "Ni", "Ni", "Ni", "Ni", "Ni", "Ni", "Ni", "Ni", "Ni", "Ni", "Ni"], "cartesian_positions_angstrom": [[-5.059, 6.987, -16.196], [-8.095, 8.234, -16.106], [-11.87, 5.08, -16.127], [-9.558, 4.204, -16.082], [-10.301, 9.183, -16.011], [-6.745, 3.189, -15.984], [-10.942, 0.223, -15.961], [-2.868, 6.096, -16.057], [-4.486, 2.147, -15.885], [-1.729, 1.027, -15.936], [-3.273, 8.505, -15.578], [-4.822, 4.688, -15.507], [-9.863, 6.572, -15.354], [-5.759, 9.302, -15.306], [-12.348, 7.634, -15.297], [-11.392, 2.684, -15.194], [-7.204, 5.876, -15.212], [-2.405, 3.567, -15.112], [-6.396, 0.642, -15.214], [-8.818, 1.853, -14.993], [-10.936, 4.951, -14.094], [-11.531, 9.705, -13.816], [-1.626, 5.615, -13.861], [-8.778, 4.414, -13.853], [-3.114, 1.415, -13.822], [-9.196, 8.497, -13.722], [-2.659, 9.933, -13.676], [-5.651, 3.342, -13.536], [-4.119, 6.662, -13.616], [-5.178, 0.55, -13.328], [-6.697, 7.561, -13.017], [-11.208, 7.052, -13.021], [-11.284, 2.737, -12.482], [-5.365, 9.257, -12.452], [-7.229, 0.986, -12.563], [-7.164, 5.506, -12.192], [-1.794, 7.171, -11.8], [-3.518, 2.552, -11.964], [-12.203, 5.159, -11.866], [-2.982, 4.723, -11.872], [-11.862, 8.899, -11.776], [-9.868, 5.262, -11.702], [-8.176, 3.056, -12.264], [-9.505, 1.117, -11.614], [-7.726, 9.168, -11.467], [-1.896, 1.058, -11.508], [-5.177, 5.028, -11.285], [-3.51, 8.656, -11.37], [-8.449, 6.949, -10.864], [-5.74, 1.779, -11.023], [-9.77, 9.668, -10.662], [-11.457, 0.513, -10.596], [-10.978, 6.968, -10.588], [-3.904, 0.368, -10.502], [-3.418, 6.44, -10.468], [-9.538, 3.266, -10.423], [-1.689, 3.215, -10.561], [-5.858, 7.53, -10.251], [-6.743, 3.641, -10.518], [-7.814, 6.644, -8.363], [-5.842, 3.3, -8.445], [-11.524, 0.047, -8.278], [-11.514, 6.693, -8.278], [-9.627, 9.973, -8.298], [-5.759, 10.008, -8.193], [-3.804, 6.592, -8.179], [-9.61, 3.327, -8.128], [-1.918, 3.335, -8.236], [-7.67, 4.45, -7.473], [-1.905, 7.805, -7.486], [-5.824, 7.731, -7.47], [-5.801, 1.124, -7.481], [-3.913, 4.356, -7.488], [-9.626, 7.795, -7.429], [-11.55, 4.465, -7.459], [-9.599, 1.092, -7.439], [-1.895, 1.115, -7.439], [-7.693, 4.442, -5.104], [-9.616, 7.773, -5.104], [-9.616, 1.11, -5.104], [-3.846, 4.442, -5.104], [-5.77, 7.773, -5.104], [-5.77, 1.11, -5.104], [-11.539, 4.442, -5.104], [-1.923, 7.773, -5.104], [-1.923, 1.11, -5.104], [-5.77, 5.552, -4.318], [-7.693, 8.883, -4.318], [-7.693, 2.221, -4.318], [-1.923, 5.552, -4.318], [-3.846, 8.883, -4.318], [-3.846, 2.221, -4.318], [-9.616, 5.552, -4.318], [-11.539, 8.883, -4.318], [-11.539, 2.221, -4.318], [-5.77, 5.552, -1.963], [-7.693, 8.883, -1.963], [-7.693, 2.221, -1.963], [-1.923, 5.552, -1.963], [-3.846, 8.883, -1.963], [-3.846, 2.221, -1.963], [-9.616, 5.552, -1.963], [-11.539, 8.883, -1.963], [-11.539, 2.221, -1.963], [-3.846, 6.662, -1.178], [-5.77, 9.993, -1.178], [-5.77, 3.331, -1.178], [-11.539, 6.662, -1.178], [-1.923, 9.993, -1.178], [-1.923, 3.331, -1.178], [-7.693, 6.662, -1.178], [-9.616, 9.993, -1.178], [-9.616, 3.331, -1.178], [-3.846, 6.662, 1.178], [-5.77, 9.993, 1.178], [-5.77, 3.331, 1.178], [-11.539, 6.662, 1.178], [-1.923, 9.993, 1.178], [-1.923, 3.331, 1.178], [-7.693, 6.662, 1.178], [-9.616, 9.993, 1.178], [-9.616, 3.331, 1.178], [-1.923, 7.773, 1.963], [-1.923, 1.11, 1.963], [-3.846, 4.442, 1.963], [-9.616, 7.773, 1.963], [-9.616, 1.11, 1.963], [-11.539, 4.442, 1.963], [-5.77, 7.773, 1.963], [-5.77, 1.11, 1.963], [-7.693, 4.442, 1.963], [-1.923, 7.773, 4.318], [-1.923, 1.11, 4.318], [-3.846, 4.442, 4.318], [-9.616, 7.773, 4.318], [-9.616, 1.11, 4.318], [-11.539, 4.442, 4.318], [-5.77, 7.773, 4.318], [-5.77, 1.11, 4.318], [-7.693, 4.442, 4.318], [-11.539, 8.883, 5.104], [-11.539, 2.221, 5.104], [-1.923, 5.552, 5.104], [-7.693, 8.883, 5.104], [-7.693, 2.221, 5.104], [-9.616, 5.552, 5.104], [-3.846, 8.883, 5.104], [-3.846, 2.221, 5.104], [-5.77, 5.552, 5.104], [-11.546, 8.893, 7.398], [-11.542, 2.213, 7.469], [-9.558, 5.539, 7.468], [-7.672, 8.83, 7.462], [-3.826, 8.872, 7.475], [-3.853, 2.235, 7.475], [-5.759, 5.582, 7.469], [-7.69, 2.256, 7.476], [-1.936, 5.556, 7.495], [-9.599, 9.983, 8.111], [-11.491, 6.66, 8.142], [-5.766, 9.983, 8.202], [-5.765, 3.38, 8.245], [-9.637, 3.33, 8.271], [-1.917, 3.323, 8.272], [-13.446, 9.989, 8.279], [-3.851, 6.673, 8.334], [-7.672, 6.638, 8.383], [-11.425, 7.479, 10.296], [-9.973, 9.538, 10.345], [-5.828, 9.91, 10.54], [-5.802, 3.549, 10.587], [-9.673, 3.416, 10.626], [-1.917, 3.443, 10.634], [-0.053, 0.031, 10.656], [-3.928, 6.638, 10.73], [-7.648, 6.567, 10.827], [-3.936, 2.1, 11.235], [-3.773, 4.489, 11.311], [-9.548, 1.076, 11.5], [-7.794, 8.945, 11.414], [-1.853, 7.686, 11.505], [-7.764, 2.689, 11.568], [-6.012, 1.288, 11.554], [-11.564, 4.522, 11.598], [-1.989, 1.051, 11.688], [-3.795, 8.819, 11.639], [-11.552, 2.186, 11.797], [-5.802, 5.665, 11.897], [-9.651, 7.687, 11.941], [-5.775, 7.943, 12.045], [-9.359, 5.387, 11.954], [-11.652, 6.614, 12.458], [-7.752, 0.218, 12.545], [-7.445, 4.51, 12.922], [-2.234, 2.877, 12.972], [-4.503, 3.37, 13.125], [-2.518, 5.568, 13.418], [-4.27, 0.539, 13.611], [-12.606, 9.371, 13.628], [-9.438, 2.774, 13.701], [-6.534, 2.264, 13.698], [-7.674, 7.207, 13.797], [-11.761, 4.168, 13.756], [-1.67, 0.237, 13.798], [-10.206, 8.192, 13.973], [-4.456, 8.092, 15.064], [-8.415, 5.091, 15.216], [-3.418, 3.251, 15.168], [-10.928, 6.129, 15.176], [-7.444, 0.226, 15.236], [-0.889, 2.166, 15.225], [-1.875, 7.226, 15.346], [-5.887, 4.384, 15.221], [-9.984, 1.126, 15.551], [-6.915, 9.114, 15.547], [-5.291, 1.663, 15.9], [-2.318, 9.608, 15.946], [-3.02, 0.664, 15.955], [-8.018, 2.714, 15.965], [-1.511, 4.743, 15.926], [-3.705, 5.675, 15.954], [-10.334, 3.627, 15.99], [-11.528, 8.716, 16.011], [-8.867, 7.653, 16.062], [-6.602, 6.76, 16.108], [-8.772, 0.716, 17.524], [-2.273, 2.718, 17.347], [-7.284, 4.717, 17.403], [-12.267, 6.732, 17.427], [-5.679, 8.686, 17.501], [-8.068, 9.663, 17.531], [-11.159, 1.66, 17.513], [-4.532, 3.658, 17.322], [-9.573, 5.637, 17.389], [-3.067, 7.672, 17.396], [-4.182, 1.168, 18.058], [-9.191, 3.178, 18.11], [-2.626, 5.193, 18.097], [-7.685, 7.204, 18.195], [-12.678, 9.199, 18.103], [-6.654, 2.188, 18.158], [-11.699, 4.202, 18.169], [-5.121, 6.174, 18.151], [-10.184, 8.197, 18.275], [-1.704, 0.184, 18.24], [-6.884, 9.185, 19.836], [-9.994, 1.168, 19.804], [-3.418, 3.155, 19.658], [-8.454, 5.184, 19.727], [-1.887, 7.242, 19.747], [-7.453, 0.189, 19.901], [-0.944, 2.199, 19.785], [-5.87, 4.156, 19.709], [-10.979, 6.218, 19.797], [-4.378, 8.178, 19.869], [-5.495, 1.688, 20.494], [-10.544, 3.73, 20.516], [-3.932, 5.698, 20.407], [-9.029, 7.728, 20.596], [-2.483, 9.734, 20.613], [-2.858, 0.619, 20.584], [-7.872, 2.666, 20.447], [-1.318, 4.671, 20.49], [-6.305, 6.63, 20.426], [-11.314, 8.699, 20.654]]}}], "notes_on_the_results": {"notes": ["in all of its cells the two crystals have mixed, so the interface isn't abrupt: the barrier there is that of the mixed layer found, and not of the contact's own crystal and face, and the interface energy includes the heat of that reaction, as far as this thin cell and short search let it go", "the search could add or remove atoms at the chemical potentials given, as if from a reservoir, and the interface energy includes what that gained; had the two crystals been their only source, with pure elements left over, the same cells would give 0.01 J/m², or less if those elements reacted in turn"]}, "run_times": ["structure search with the learned potential PET-MAD, 7 runs (146 to 265 atoms): 926 to 1,455 s each on 16 vCPUs (AMD EPYC).", "r²SCAN relaxation in our DFT code, 3 runs (149 to 240 atoms): 108 to 310 s each on 16 vCPUs (AMD EPYC).", "r²SCAN single point in our DFT code (240 atoms): 2,616 s on 60 vCPUs (Intel Xeon).", "r²SCAN single point in our DFT code, 2 runs (149 to 210 atoms): 199 to 373 s each on 16 vCPUs (AMD EPYC, Intel Xeon).", "r²SCAN relaxation in our DFT code (265 atoms): 512 s on 60 vCPUs (AMD EPYC).", "r²SCAN single point in our DFT code (265 atoms): 250 s on 60 vCPUs (Intel Xeon)."]}